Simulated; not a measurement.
{"formula": "C8H15NO6", "space_group": "P2_1", "property": "electric field gradients and quadrupole couplings", "method": {"name": "r²SCAN+rVV10", "program": "dft", "known_error": "In our tests on 74 crystals, 83 quadrupole couplings of various elements lay typically 10% from the measured ones, and within 25% four times in five, though small ones can be far off."}, "notes": ["The gradients are for atoms at rest. Vzz is the tensor's principal value of largest size. A coupling is the size of eQVzz/h, for the isotope's tabulated quadrupole moment Q (Stone, IAEA, INDC(NDS)-0833, 2021). A site's number counts its element's sites in the structure's order.", "Our tests had no ²H, and no ¹⁴N in a molecule. Where water or a CH₃, NH₃ or NH₄ group turns, a measured coupling is an average, and can be far smaller.", "The remaining notes are on the crystal's structure and ground state.", "In a crystal of molecules, the gap in r²SCAN+rVV10 was typically 35 to 45% narrower than by G₀W₀ in our tests."], "caution": "Some of these results are doubtful; see the notes after them.", "structure": {"cell": {"a": 4.479, "b": 15.596, "c": 6.83, "beta": 100.82}, "sites": [["C", "2a", -0.0181, 0, 0.0261], ["C", "2a", 0.0129, 0.1318, 0.3226], ["C", "2a", 0.0704, 0.2755, 0.4724], ["C", "2a", 0.0827, 0.9735, 0.2433], ["C", "2a", 0.1335, 0.6413, 0.8979], ["C", "2a", 0.1446, 0.4278, 0.1122], ["C", "2a", 0.2144, 0.0524, 0.3625], ["C", "2a", 0.4986, 0.7206, 0.1124], ["H", "2a", 0.0176, 0.8745, 0.907], ["H", "2a", 0.0262, 0.4834, 0.3479], ["H", "2a", 0.0361, 0.1646, 0.0168], ["H", "2a", 0.1187, 0.4504, 0.7021], ["H", "2a", 0.1692, 0.6263, 0.5914], ["H", "2a", 0.1771, 0.0284, 0.9723], ["H", "2a", 0.2342, 0.3277, 0.5122], ["H", "2a", 0.2674, 0.8656, 0.3543], ["H", "2a", 0.32, 0.7419, 0.1902], ["H", "2a", 0.3593, 0.4055, 0.0758], ["H", "2a", 0.3435, 0.2733, 0.8934], ["H", "2a", 0.4033, 0.2144, 0.371], ["H", "2a", 0.4305, 0.0652, 0.3145], ["H", "2a", 0.4659, 0.0071, 0.6119], ["H", "2a", 0.3837, 0.1658, 0.8083], ["O", "2a", 0.1942, 0.7806, 0.4984], ["O", "2a", 0.2083, 0.4556, 0.3147], ["O", "2a", 0.2521, 0.5626, 0.9803], ["O", "2a", 0.2677, 0.0368, 0.5713], ["O", "2a", 0.3097, 0.9095, 0.2598], ["O", "2a", 0.3716, 0.6989, 0.9103], ["N", "2a", 0.1848, 0.2085, 0.391]], "relaxed_in": "r²SCAN+rVV10", "starting_structure": "a measured one from the Crystallography Open Database"}, "values": {"sites": {"C1": {"Vzz_1e21_V_per_m2": 3.84, "asymmetry": 0.07}, "C2": {"Vzz_1e21_V_per_m2": 2.75, "asymmetry": 0.16}, "C3": {"Vzz_1e21_V_per_m2": 3.94, "asymmetry": 0.58}, "C4": {"Vzz_1e21_V_per_m2": 3.07, "asymmetry": 0.15}, "C5": {"Vzz_1e21_V_per_m2": -3.23, "asymmetry": 0.76}, "C6": {"Vzz_1e21_V_per_m2": 3.84, "asymmetry": 0.23}, "C7": {"Vzz_1e21_V_per_m2": 3.38, "asymmetry": 0.21}, "C8": {"Vzz_1e21_V_per_m2": 4.46, "asymmetry": 0.07}, "H1": {"Vzz_1e21_V_per_m2": 2.63, "asymmetry": 0.06, "isotope": "2H", "quadrupole_coupling_size_MHz": 0.182, "highest_NQR_line_MHz": 0.139}, "H2": {"Vzz_1e21_V_per_m2": 3.06, "asymmetry": 0.19, "isotope": "2H", "quadrupole_coupling_size_MHz": 0.211, "highest_NQR_line_MHz": 0.169}, "H3": {"Vzz_1e21_V_per_m2": 2.47, "asymmetry": 0.04, "isotope": "2H", "quadrupole_coupling_size_MHz": 0.171, "highest_NQR_line_MHz": 0.13}, "H4": {"Vzz_1e21_V_per_m2": 2.5, "asymmetry": 0.06, "isotope": "2H", "quadrupole_coupling_size_MHz": 0.173, "highest_NQR_line_MHz": 0.132}, "H5": {"Vzz_1e21_V_per_m2": 2.65, "asymmetry": 0.04, "isotope": "2H", "quadrupole_coupling_size_MHz": 0.183, "highest_NQR_line_MHz": 0.139}, "H6": {"Vzz_1e21_V_per_m2": 2.44, "asymmetry": 0.05, "isotope": "2H", "quadrupole_coupling_size_MHz": 0.169, "highest_NQR_line_MHz": 0.129}, "H7": {"Vzz_1e21_V_per_m2": 2.53, "asymmetry": 0.09, "isotope": "2H", "quadrupole_coupling_size_MHz": 0.175, "highest_NQR_line_MHz": 0.135}, "H8": {"Vzz_1e21_V_per_m2": 3.19, "asymmetry": 0.19, "isotope": "2H", "quadrupole_coupling_size_MHz": 0.221, "highest_NQR_line_MHz": 0.176}, "H9": {"Vzz_1e21_V_per_m2": 2.67, "asymmetry": 0.1, "isotope": "2H", "quadrupole_coupling_size_MHz": 0.185, "highest_NQR_line_MHz": 0.143}, "H10": {"Vzz_1e21_V_per_m2": 2.65, "asymmetry": 0.08, "isotope": "2H", "quadrupole_coupling_size_MHz": 0.183, "highest_NQR_line_MHz": 0.141}, "H11": {"Vzz_1e21_V_per_m2": 2.79, "asymmetry": 0.1, "isotope": "2H", "quadrupole_coupling_size_MHz": 0.193, "highest_NQR_line_MHz": 0.149}, "H12": {"Vzz_1e21_V_per_m2": 3.26, "asymmetry": 0.2, "isotope": "2H", "quadrupole_coupling_size_MHz": 0.225, "highest_NQR_line_MHz": 0.18}, "H13": {"Vzz_1e21_V_per_m2": 2.59, "asymmetry": 0.05, "isotope": "2H", "quadrupole_coupling_size_MHz": 0.179, "highest_NQR_line_MHz": 0.136}, "H14": {"Vzz_1e21_V_per_m2": 2.87, "asymmetry": 0.2, "isotope": "2H", "quadrupole_coupling_size_MHz": 0.198, "highest_NQR_line_MHz": 0.158}, "H15": {"Vzz_1e21_V_per_m2": 2.63, "asymmetry": 0.08, "isotope": "2H", "quadrupole_coupling_size_MHz": 0.182, "highest_NQR_line_MHz": 0.14}, "O1": {"Vzz_1e21_V_per_m2": -13.1, "asymmetry": 0.46, "isotope": "17O", "quadrupole_coupling_size_MHz": 8.11, "highest_NQR_line_MHz": 2.34}, "O2": {"Vzz_1e21_V_per_m2": -16.1, "asymmetry": 0.96, "isotope": "17O", "quadrupole_coupling_size_MHz": 9.96, "highest_NQR_line_MHz": 2.65}, "O3": {"Vzz_1e21_V_per_m2": -18.4, "asymmetry": 0.85, "isotope": "17O", "quadrupole_coupling_size_MHz": 11.4, "highest_NQR_line_MHz": 3.1}, "O4": {"Vzz_1e21_V_per_m2": 15.4, "asymmetry": 0.97, "isotope": "17O", "quadrupole_coupling_size_MHz": 9.54, "highest_NQR_line_MHz": 2.54}, "O5": {"Vzz_1e21_V_per_m2": 16.2, "asymmetry": 0.99, "isotope": "17O", "quadrupole_coupling_size_MHz": 10.0, "highest_NQR_line_MHz": 2.66}, "O6": {"Vzz_1e21_V_per_m2": -17.8, "asymmetry": 0.98, "isotope": "17O", "quadrupole_coupling_size_MHz": 11.0, "highest_NQR_line_MHz": 2.93}, "N": {"Vzz_1e21_V_per_m2": -6.86, "asymmetry": 0.36, "Vzz_axis": "at 90° to the line to its nearest atom, an H", "isotope": "14N", "quadrupole_coupling_size_MHz": 3.39, "highest_NQR_line_MHz": 2.85}}}, "ground_state": {"method": "r²SCAN+rVV10", "program": "dft", "energy_above_hull_meV_per_atom": 206, "magnetic_order": "none"}, "notes_on_the_results": {"notes": ["By Löwdin's projections, N's p orbital along the axis of Vzz holds 1.58 electrons, and the two across it 1.24 each on average. These counts move charge from anions to cations, so they compare only between sites with like neighbours, and to about 0.03 electron. In our tests such counts followed large changes of a gradient, but not always those of about 10%.", "Where the asymmetry is near 1, Vzz's sign and axis say little."]}, "run_times": {"this_property": ["r²SCAN+rVV10 single point with electric field gradients (60 atoms, 100 k-points): 40 s on 16 vCPUs (Intel Xeon).", "r²SCAN+rVV10 single point (60 atoms, 100 k-points): 1.8 min on 16 vCPUs (Intel Xeon).", "Together these used 39 vCPU-minutes."]}}